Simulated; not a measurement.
{"formula": "PtSnS", "space_group": "Pca2_1", "property": "effective masses", "method": {"name": "r²SCAN without spin–orbit coupling or phonons, as the bare bands' conductivity masses, averaged over each edge's carriers at 300 K", "program": "The DFT code and BoltzTraP2 26.3.1", "known_error": "In our tests against HSE06 with spin–orbit coupling, r²SCAN's mean masses were 8% off for the electrons of 12 semiconductors and 13% off for the holes of nine, which were mostly too light."}, "notes": ["A carrier's mass is the harmonic mean over directions.", "The distance to the next band is the least at one k-point, among the states within 0.1 eV of the edge.", "Coordinates of k are in the reciprocal axes of the conventional cell."], "caution": "Some of these results are doubtful; see the notes after them.", "values": {"electron_mass_mₑ": 0.24, "electron_masses_by_direction_mₑ": {"along c": 0.19, "along a": 0.24, "along b": 0.32}, "electron_density_of_states_mass_mₑ": 0.6, "effective_density_of_conduction_states_at_300_K_per_cm3": 1.2e+19, "conduction_bottom_at": "near k = (0.39, 0.5, 0.37)", "distance_to_the_next_conduction_band_eV": 0.26, "hole_mass_mₑ": 0.5, "hole_masses_by_direction_mₑ": {"along b": 0.31, "along a": 0.7, "along c": 0.76}, "hole_density_of_states_mass_mₑ": 1.7, "effective_density_of_valence_states_at_300_K_per_cm3": 5.5e+19, "valence_top_at": "near k = (0.33, 0.33, 0)", "distance_to_the_next_valence_band_eV": 0.16}, "structure": {"cell": {"a": 6.166, "b": 6.173, "c": 6.144}, "sites": [["Pt", "4a", 0.0072, 0.2359, 0], ["Sn", "4a", 0.1164, 0.6334, 0.1131], ["S", "4a", 0.1196, 0.1278, 0.3788]], "relaxed_in": "r²SCAN", "starting_structure": "a calculated one from the Open Quantum Materials Database"}, "ground_state": {"method": "r²SCAN", "program": "dft", "energy_above_hull_meV_per_atom": 0, "magnetic_order": "none"}, "notes_on_the_results": {"notes": ["HSE06 puts the valence top near k = (0, 0.21, 0), so the holes' masses may differ from these.", "The remaining notes are on the crystal's structure and ground state.", "At its size, the gap in r²SCAN is typically 20 to 40% too narrow, by our tests, and can be under half the real one."]}, "run_times": {"this_property": ["r²SCAN single point with band energies, 2 runs (12 atoms, 96 k-points): 14 s (bands at 1 k-point) and 36 s (bands at 54 k-points) on 4 vCPUs (AMD EPYC).", "r²SCAN single point with band energies, 5 runs (12 atoms, 96 k-points): from 29 s (bands at 270 k-points) to 60 s (bands at 320 k-points) on 16 vCPUs, summing to 3.4 min.", "BoltzTraP2, band interpolation and Boltzmann transport (12 atoms, 5 bands, 775 irreducible k-points): 32 s on 4 vCPUs (AMD EPYC).", "Together these used 59 vCPU-minutes."]}}